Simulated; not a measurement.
{"formula": "SrMgO2", "space_group": "Pnma", "property": "electronic permittivity and Born charges", "method": {"name": "HSE06 perturbation theory, with the ions held, on the structure from r²SCAN", "program": "dft", "known_error": "In our tests of HSE06 on 19 crystals without moments, the electronic permittivity was typically 2% from the measured one, and at worst 35% too low."}, "notes": ["The indices and the reflectance, at normal incidence, hold well below the gap and above the vibrations, and the polarisability is by Clausius and Mossotti's relation. A single permittivity is a mean over directions, and the single index and the reflectance follow from the mean electronic permittivity. The principal indices are listed lowest first, and the birefringence is their spread.", "Tensors have x along a and y in the plane of a and b, and a Born tensor is that of the atom at its site's listed position, with a row for each direction of the field. An element's sites are numbered in the structure's order.", "The structure's stability wasn't tested in HSE06.", "The remaining notes are on the crystal's structure and ground state.", "The gap in r²SCAN is typically 20 to 30% too narrow, by our tests."], "caution": "The crystal's structure or ground state is in some doubt; see the notes after the results.", "values": {"electronic_permittivity": 3.21, "refractive_index": 1.79, "principal_refractive_indices": [1.788, 1.791, 1.795], "birefringence": 0.007, "reflectance_below_the_gap": 0.08, "electronic_polarisability_Å3_per_formula_unit": 5.59, "electronic_permittivity_tensor": [[3.2, 0, 0], [0, 3.21, 0], [0, 0, 3.22]], "born_charges_e": [{"site": "Sr", "mean": 2.39, "tensor": [[2.33, 0, 0.04], [0, 2.46, 0], [0.04, 0, 2.39]]}, {"site": "Mg", "mean": 1.85, "tensor": [[1.84, 0, 0.01], [0, 1.81, 0], [0, 0, 1.92]]}, {"site": "O1", "mean": -2.13, "tensor": [[-2.21, 0, 0.15], [0, -2.08, 0], [0.08, 0, -2.09]]}, {"site": "O2", "mean": -2.12, "tensor": [[-1.96, 0, -0.02], [0, -2.19, 0], [0, 0, -2.21]]}]}, "structure": {"cell": {"a": 5.828, "b": 3.35, "c": 11.313}, "sites": [["Sr", "4c", 0.1723, 0.25, 0.1309], ["Mg", "4c", 0.3152, 0.25, 0.8685], ["O", "4c", 0.0712, 0.25, 0.7435], ["O", "4c", 0.25, 0.25, 0.4585]], "relaxed_in": "r²SCAN", "starting_structure": "a calculated one from the Open Quantum Materials Database"}, "ground_state": {"method": "r²SCAN", "program": "dft", "energy_above_hull_meV_per_atom": 104, "magnetic_order": "none"}, "notes_on_the_results": {"notes": ["The remaining notes are on the crystal's structure and ground state.", "Started from a learned potential's guess instead, DFT relaxes the crystal into another form, with space group Pnma and 13.22 Å³ per atom, which is 17 meV per atom lower, and which the energy above the hull doesn't count."]}, "run_times": {"this_property": ["HSE06 single point (16 atoms, 12 k-points): 16 s on 16 vCPUs (AMD EPYC).", "HSE06 DFPT permittivity and Born charges with their ground state, 2 runs (16 atoms): 5.5 min (12 k-points) and 11 min (40 k-points) on 16 vCPUs (AMD EPYC).", "Together these used 4.4 vCPU-hours."]}}